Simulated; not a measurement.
{"formula": "Ag(AsF6)2", "space_group": "P-1", "property": "lattice thermal conductivity", "of": {"temperature_K": 300}, "method": {"name": "the phonons' Boltzmann equation with three-phonon, four-phonon and isotope scattering but none by spins, and wave-like tunnelling between branches, on forces from r²SCAN+rVV10", "program": "The DFT code, phono3py 4.13 and FourPhonon 1.3, with our own scripts for the force constants", "known_error": "Our test against measurement left out runs that failed such a check."}, "notes": ["The crystal is taken as perfectly ordered, and any mixing of its elements on one kind of site, as in a solid solution, would usually lower the conductivity, and greatly if their masses differ widely.", "The forces are those of the ferromagnetic state that was calculated, at 0 K. Heat that the spins carry is left out, and so is their scattering of phonons. That scattering would lower the lattice's part, above all where the spins are disordered. In our test at 300 K, MnF₂, MnO and MnTe, and NiO and Fe₂O₃ with a U, came out at 0.7 to 1.4 times their measured conductivities, but Cr₂O₃ at 3.4 times.", "An element's sites are numbered in the order in which the structure lists them.", "Wavevectors q are in the reciprocal axes of the conventional cell.", "The remaining notes are on the crystal's structure and ground state.", "Without a U, the gap in r²SCAN+rVV10 of a compound with moments on an open d shell can be several times too narrow.", "r²SCAN+rVV10 can choose the wrong magnetic order, or give one to a crystal that really has none."], "caution": "Some of these results are doubtful; see the notes after them.", "structure": {"cell": {"a": 4.98, "b": 5.142, "c": 8.286, "alpha": 75.84, "beta": 88.8, "gamma": 67.5}, "sites": [["Ag", "1a", 0, 0, 0], ["As", "2i", 0.2451, 0.5225, 0.7332], ["F", "2i", 0.1174, 0.271, 0.2671], ["F", "2i", 0.1862, 0.2899, 0.6383], ["F", "2i", 0.2154, 0.2889, 0.9359], ["F", "2i", 0.2946, 0.7476, 0.5606], ["F", "2i", 0.3119, 0.7319, 0.8654], ["F", "2i", 0.3842, 0.688, 0.2285]], "relaxed_in": "r²SCAN+rVV10", "starting_structure": "a guess, made by putting other elements into another crystal's structure, and relaxing or resizing it with learned potentials"}, "values": {"conductivity_W_per_m_K": null}, "ground_state": {"method": "r²SCAN+rVV10", "program": "dft", "energy_above_hull_meV_per_atom": 0, "magnetic_order": "ferromagnetic", "kind_of_order_is_decided_in_this_method": false}, "notes_on_the_results": {"notes": ["The conductivity isn't settled, since much of the heat would pass by tunnelling between modes, which this method overestimates in a crystal of weakly bound layers, chains or molecules.", "The solution itself came to 0.82 W/(m K), as a mean over directions. That and the figures below may be far off, and count as no values. The force constants were fitted to the forces in 142 randomly displaced supercells, with Born charges found by perturbation theory with PBEsol+U, on the crystal as relaxed in that, with a U of 5 eV on Ag.", "By direction, the solution came to 0.71 W/(m K) along a, 1.15 along b and 0.65 along c, and its principal values are 0.56, 0.73 and 1.17. The lowest lies 29° from the normal to a and b. The lowest isn't settled, since much of it is tunnelling between modes, which this method overestimates across weakly bound layers or chains.", "The heat capacity is 2.56 MJ/(m³ K). In displacements as large as classical thermal motion's, the cubic forces are 15% of the harmonic ones. The strongest bonds set that figure, which says little of a loosely held atom. Over all the modes, most of which carry little heat, the phonons' widths are on average 6.0% of their frequencies, and would be 3.0% without four-phonon scattering. Four-phonon collisions make 29% of the scattering of those that carry the heat.", "Half of the heat is carried by phonons below 39 cm⁻¹, and nine tenths below 347, in a spectrum that reaches 775 and whose widest gap runs from 546 to 631. Half is carried by free paths of over 4.0 nm, in modes that hold 1.4% of the heat capacity. Half is carried by phonons that are faster than 1.6 km/s, and half by those that live longer than 2.5 ps. These medians follow whichever modes still carry the heat, so more scattering can raise them.", "By frequency, in steps of 50 cm⁻¹ from zero, the shares of the heat are 63, 14, 3, 3, 1, 1, 4, 3, 1 and 2%, with 3% above 500. By branch, counted from the lowest at each wavevector, the first 6 carry 23, 23, 23, 3, 2 and 1%, and the other 39 together 26%.", "These are the 8 modes with the largest shares of the heat on this mesh of 405 wavevectors, each with its number of equivalent wavevectors, its frequency, speed and lifetime, and their joint share: branch 3 at q = (0, 1/9, 0), ×2, 28 cm⁻¹, 3.4 km/s, 9.7 ps, 3.8%; branch 3 at q = (0, 0, 1/5), ×2, 25 cm⁻¹, 2.9 km/s, 5.7 ps, 1.8%; branch 2 at q = (0, 1/9, 1/5), ×2, 20 cm⁻¹, 2.0 km/s, 12 ps, 1.7%; branch 1 at q = (1/9, 0, 0), ×2, 14 cm⁻¹, 1.9 km/s, 13 ps, 1.7%; branch 3 at q = (1/9, 0, 0), ×2, 21 cm⁻¹, 2.6 km/s, 7.0 ps, 1.6%; branch 2 at q = (0, 1/9, 0), ×2, 15 cm⁻¹, 1.9 km/s, 13 ps, 1.6%; branch 3 at q = (1/9, 1/9, 0), ×2, 26 cm⁻¹, 2.9 km/s, 5.2 ps, 1.5%; branch 1 at q = (0, 0, 1/5), ×2, 8 cm⁻¹, 1.6 km/s, 14 ps, 1.4%. The modes nearest Γ also stand for the longer waves that the mesh misses, so their shares, and those of the lowest frequencies, depend on the mesh. The four-phonon rates are sampled at random, so the lifetime and share of a mode that is scattered mostly that way can be far off.", "It would be 39% higher without four-phonon scattering, the same with one isotope of each element, and the same by relaxation times. Tunnelling between modes gives 34% of it, or 0.28 W/(m K), which is left out of the shares of the heat above. Our own correction for the longest sound waves, which phono3py's mesh samples poorly, gives 9% of the conductivity. In grains of 100 nm, whose walls scatter every phonon, it is 0.78 W/(m K), or 95% as much. That includes 0.28 W/(m K) of tunnelling, which was calculated again with the walls' scattering added to the modes' widths. Of the heat in those grains, tunnelling aside, half is carried below 42 cm⁻¹ and nine tenths below 356, and the lowest three branches carry 66%. Tunnelling isn't calculated again for the mean values without four-phonon scattering and with one isotope of each element, but is held at 0.28 W/(m K).", "By the fitted force constants, the lowest optical mode at Γ is 63 cm⁻¹, moving the atoms mostly along b, with 68% of its kinetic energy on F (19% on F1 and 15% on F4) and 32% on As; and the lowest mode of the waves that double the cell, at q = (0, 0, 1/2), is 18 cm⁻¹, moving the atoms mostly along b, with 45% of its kinetic energy on F, 28% on As and 27% on Ag. Under 40 cm⁻¹ the fit can be off by tens of cm⁻¹, and can hide a weak instability. A mode can be low because its atoms are heavy, so these shares needn't show which atom is held most loosely.", "At 300 K its phonons are strongly damped. Heat then also shifts their frequencies, which is left out, and can change the value by a third or more.", "A separate calculation of its harmonic spectrum, by frozen waves, found no imaginary mode at its own wavevectors.", "The remaining notes are on the crystal's structure and ground state.", "The magnetic order is undecided, since the lowest states are too close to rank with confidence."]}, "run_times": {"this_property": ["Drawing of randomly displaced supercells: 3 s on 4 vCPUs (Intel Xeon).", "r²SCAN+rVV10 single point, 146 runs (spin-polarised): from 9 s (45 atoms, 2×2×2 k-mesh) to 76 s (75 atoms, 3×3×3 k-mesh) on 16 vCPUs (AMD EPYC), summing to 50 min.", "PBEsol+U single point, 4 runs (15 atoms, spin-polarised): from 9 s (24 k-points, light settings) to 15 s (60 k-points) on 4 vCPUs (AMD EPYC), summing to 51 s.", "PBEsol+U search for the lowest filling of the orbitals, 2 runs (15 atoms, spin-polarised, light settings): 7 s (12 k-points) and 10 s (18 k-points) on 4 vCPUs (AMD EPYC).", "PBEsol+U relaxation, 3 runs (15 atoms, spin-polarised): from 11 s (48 k-points, 2 steps) to 38 s (60 k-points, 15 steps) on 16 vCPUs (AMD EPYC), summing to 67 s.", "PBEsol+U single point with band energies, 2 runs (15 atoms, 168 k-points, spin-polarised): 25 s (bands at 82 k-points) and 39 s (bands at 172 k-points) on 16 vCPUs (AMD EPYC).", "PBEsol+U DFPT permittivity and Born charges with their ground state (15 atoms, 108 k-points, further k-points of its own for the field's response, spin-polarised): 77 s on 16 vCPUs (AMD EPYC).", "phono3py and FourPhonon, phonon Boltzmann transport with three-phonon scattering and randomly sampled four-phonon processes, after a fit of force constants to given forces (15 atoms, 405 three-phonon q-points): 8.3 min on 16 vCPUs (AMD EPYC).", "Together these used 17 vCPU-hours."]}}